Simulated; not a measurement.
{"formula": "K2Sc2ZrSe6", "space_group": "C2/m", "property": "spin–orbit splittings at the band edges", "method": {"name": "r²SCAN with spin–orbit coupling", "program": "dft", "known_error": "In our tests on 11 semiconductors with no atom heavier than tellurium, r²SCAN's split-off energies were typically 5% under the measured ones (in Carrier and Wei, arXiv:cond-mat/0403409), while its gaps are usually too narrow, and its spin splittings have had only one test against measurement (Sakano et al., arXiv:1205.3005)."}, "notes": ["The bands, and so the gap, were made self-consistent with spin–orbit coupling, with no atom moved.", "The crystal has an inversion, which with time reversal keeps every level twofold, so no band's spins are split.", "Coordinates of k are in the reciprocal axes of the conventional cell.", "The remaining notes are on the crystal's structure and ground state.", "The gap in r²SCAN+rVV10 is typically 20 to 30% too narrow, by our tests."], "caution": "Some of these results are doubtful; see the notes after them.", "values": {"r²SCAN_gap_without_the_coupling_eV": 1.39, "r²SCAN_gap_with_the_coupling_eV": 1.24, "valence_top_at": "Γ", "conduction_bottom_at": "zone-boundary point k = (0, 1, 0)", "valence_spin_splitting_meV": 0, "valence_spin_splitting_coefficient_α_eV_Å": 0, "conduction_spin_splitting_meV": 0, "conduction_spin_splitting_coefficient_α_eV_Å": 0}, "structure": {"cell": {"a": 6.739, "b": 11.662, "c": 8.027, "beta": 106.33}, "sites": [["K", "4g", 0, 0.1669, 0], ["Sc", "4h", 0, 0.3328, 0.5], ["Zr", "2c", 0, 0, 0.5], ["Se", "4i", 0.2675, 0, 0.3036], ["Se", "8j", 0.2329, 0.1648, 0.697]], "relaxed_in": "r²SCAN+rVV10", "starting_structure": "a calculated one from the Alexandria database"}, "ground_state": {"method": "r²SCAN+rVV10", "program": "dft", "energy_above_hull_meV_per_atom": 0, "magnetic_order": "none"}, "notes_on_the_results": {"notes": ["Without the coupling, the valence edge at Γ has three levels within 738 meV. With it, the second pair of levels there lies 239 meV lower than the first, and the third 943 meV lower. The closest fit to one threefold level has a split-off energy of 432 meV. That doesn't count as a value, since levels so far apart may be unrelated, and fit by chance.", "Without the coupling, the conduction edge isn't a threefold level that lies clear of the other bands, so it gets no split-off energy."]}, "run_times": {"this_property": ["r²SCAN single point (11 atoms, 30 k-points): 17 s on 4 vCPUs (Intel Xeon).", "r²SCAN single point (11 atoms, 180 k-points): 10 s on 16 vCPUs (Intel Xeon).", "r²SCAN single point with band energies (11 atoms, 30 k-points, bands at 76 k-points): 5 s on 16 vCPUs (AMD EPYC).", "r²SCAN single point with band energies, 2 runs (11 atoms, 30 k-points): 19 s (bands at 17 k-points) and 27 s (bands at 35 k-points) on 4 vCPUs (Intel Xeon).", "r²SCAN+SOC single point with band energies (11 atoms, 30 k-points, with a search for the band edges over many further k-points): 20 s on 16 vCPUs (Intel Xeon).", "Together these used 14 vCPU-minutes."]}}